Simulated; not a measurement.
{"series": "Knocking atoms off amorphous HfO₂ with 6.7 OH per nm², then modified (added HF: 8 in the cell, or 6.7 per nm²), along the normal", "what_changes": "the kicked atoms", "about": "These values are gathered from the members' own records, and the series may have further members that aren't given here. A pair of members is compared in the methods that have both. The methods disagree on it if two put it in opposite orders, each by more than any stated margin, and it's otherwise too close to tell if one is within that margin. Signs are counted likewise. A percentage is null where the mean size is within the margin. Agreement between methods doesn't show that they're right.", "quantities": [{"quantity": "the least kick that takes it off, in eV", "methods_and_checks": ["Molecular dynamics in r²SCAN in VASP, on few k-points, with each threshold found to within 3%. Where surfaces are compared, each has one site, chosen for its few bonds to the host, and beside a foreign atom if any is. It needn't be the easiest site. A group's atoms all get the same velocity, and the threshold for a recoil of just one of them could be quite different. A sample was searched again in other functionals. Three thresholds in r²SCAN were checked against electron-beam damage. A threshold's largest part is the energy to free an atom, which was checked by 24 elements' cohesive energies, without zero-point or spin–orbit terms. In r²SCAN those are a mean of 0.36 eV (6%) off, and the differences between elements 0.51 eV (25%), of which 94% have the right sign. The three thresholds meet the marks that were set beforehand, and those differences miss theirs, of 20%. Neither check has a surface of this sort, so it's unchecked."], "members": [{"member": "Hf(OH₂) from atom 63, with 6 bonds to F and O", "note": "HfF(OH)₃ leaves. Its own record lists doubts.", "r²SCAN": 20.0}, {"member": "HfF from atom 79, with 6 bonds to F and O", "note": "HfF₃O leaves. Its own record lists doubts.", "r²SCAN": 21.5}, {"member": "H₂O from atom 113, with 0 bonds to the rest", "note": "Its own record lists doubts.", "r²SCAN": 0.991}]}, {"quantity": "the frozen removal energy, in eV", "methods_and_checks": ["In VASP, on few k-points. The energy to take the kicked atoms far away with every atom frozen, theirs and the slab's, as single points on the r²SCAN structure. The slab and the free atoms are each neutral, and each the lowest that a few starting spins led to. The other methods start from r²SCAN's electronic states, and only rVV10 has long-range dispersion. Nothing relaxes, so it's more than a desorption energy. It can't be measured."], "members": [{"member": "Hf(OH₂) from atom 63, with 6 bonds to F and O", "note": "Its own record lists doubts.", "r²SCAN": 26.61, "r²SCAN+rVV10": 27.04, "PBEsol": 26.14, "RPBE": 23.38, "HSE06": 27.07}, {"member": "HfF from atom 79, with 6 bonds to F and O", "note": "Its own record lists doubts.", "r²SCAN": 20.89, "r²SCAN+rVV10": 21.3, "PBEsol": 20.48, "RPBE": 18.13, "HSE06": 20.91}, {"member": "H₂O from atom 113, with 0 bonds to the rest", "note": "Its own record lists doubts.", "r²SCAN": 1.06, "r²SCAN+rVV10": 1.16, "PBEsol": 1.13, "RPBE": 0.67, "HSE06": 0.97}], "agreement": {"margin": 0.1, "all methods": {"on_each_member's_sign": {"agree": 3, "disagree": 0}, "on_each_pair's_order": {"agree": 3, "disagree": 0}}, "r²SCAN+rVV10 against r²SCAN": {"on_each_member's_sign": {"agree": 3, "disagree": 0}, "on_each_pair's_order": {"agree": 3, "disagree": 0}, "mean_difference": 0.313, "mean_absolute_difference_as_percent_of_the_mean_size": 1.9, "mean_absolute_difference_in_changes_between_members_as_percent_of_their_mean_size": 1.3}, "PBEsol against r²SCAN": {"on_each_member's_sign": {"agree": 3, "disagree": 0}, "on_each_pair's_order": {"agree": 3, "disagree": 0}, "mean_difference": -0.27, "mean_absolute_difference_as_percent_of_the_mean_size": 2.0, "mean_absolute_difference_in_changes_between_members_as_percent_of_their_mean_size": 2.1}, "RPBE against r²SCAN": {"on_each_member's_sign": {"agree": 3, "disagree": 0}, "on_each_pair's_order": {"agree": 3, "disagree": 0}, "mean_difference": -2.13, "mean_absolute_difference_as_percent_of_the_mean_size": 13.1, "mean_absolute_difference_in_changes_between_members_as_percent_of_their_mean_size": 11.1}, "HSE06 against r²SCAN": {"on_each_member's_sign": {"agree": 3, "disagree": 0}, "on_each_pair's_order": {"agree": 3, "disagree": 0}, "mean_difference": 0.13, "mean_absolute_difference_as_percent_of_the_mean_size": 1.2, "mean_absolute_difference_in_changes_between_members_as_percent_of_their_mean_size": 2.2}}}]}